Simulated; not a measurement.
{"formula": "Au14InSn", "space_group": "P4/mmm", "property": "Mössbauer parameters", "of": {"nucleus": "119Sn"}, "method": {"name": "r²SCAN", "program": "dft", "known_error": "In our tests its isomer shifts missed 27 measured ones by 0.12 mm/s on average, and its splittings were typically a quarter off, and too large for tin(II)."}, "notes": ["The parameters are for atoms at rest. Velocities are for the γ ray of 23.87 keV. The splitting has the sign of eQVzz, for the excited level's tabulated quadrupole moment Q of −132 mb (Stone, IAEA, INDC(NDS)-0833, 2021).", "The isomer shift is against CaSnO₃ or SnO₂, from the density at the nucleus by a straight line that is fitted to the measured shifts of 27 sites. How well it ranks similar crystals hasn't been tested.", "Spin–orbit coupling is left out, which can move the gradients at and beside Au, In and Sn. In our tests it moved some heavy elements' by next to nothing, and Bi's in Bi₂Se₃ by over half."], "caution": "The crystal's structure or ground state is in some doubt; see the notes after the results.", "values": {"sites": {"Sn": {"isomer_shift_mm_per_s": 2.11, "quadrupole_splitting_mm_per_s": null}}}, "structure": {"cell": {"a": 5.967, "c": 8.131}, "sites": [["Au", "1a", 0, 0, 0], ["Au", "1c", 0.5, 0.5, 0], ["Au", "2e", 0, 0.5, 0.5], ["Au", "2f", 0, 0.5, 0], ["Au", "8r", 0.2487, 0.2487, 0.2464], ["In", "1b", 0, 0, 0.5], ["Sn", "1d", 0.5, 0.5, 0.5]], "relaxed_in": "r²SCAN", "starting_structure": "a calculated one from the Alexandria database"}, "ground_state": {"method": "r²SCAN", "program": "dft", "energy_above_hull_meV_per_atom": 32, "magnetic_order": "none"}, "notes_on_the_results": {"notes": ["At Sn the calculation gives a quadrupole splitting of +0.01 mm/s, from Vzz = −0.069 along c and η = 0.27 (a coarser mesh of k-points changes it by 0.04 mm/s), with Vzz in 10²¹ V/m². The mesh changes the quadrupole splitting by more than its size, so it isn't given as a value.", "By Löwdin's projections, Sn's valence shell holds 1.67 s and 2.92 p electrons, of which the p orbital along the axis of Vzz holds 0.99 electrons, and the two across it 0.96 each on average. These counts move charge from anions to cations, so they compare only between sites with like neighbours, and to about 0.03 electron. In our tests an imbalance of under 0.2 electron followed the gradient poorly. In a few test crystals an s electron was worth about +3.6 mm/s of shift, and a p electron −0.4.", "The remaining notes are on the crystal's structure and ground state.", "The crystal's relaxation moved far from the starting structure.", "The crystal's relaxation began in space group Amm2 with 16 atoms in the primitive cell, and ended within 0.03 Å of the higher symmetry of space group P4/mmm."]}, "run_times": {"this_property": ["r²SCAN single point with electric field gradients, 2 runs (16 atoms): 41 s (300 k-points) and 83 s (640 k-points) on 16 vCPUs (Intel Xeon).", "r²SCAN single point (16 atoms, 784 k-points): 2.1 min on 16 vCPUs (Intel Xeon).", "Together these used 67 vCPU-minutes."]}}